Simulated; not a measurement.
{"formula": "CuP2", "space_group": "P2_1/c", "property": "relaxed structure and ground state", "method": {"name": "HSEsol", "program": "dft", "in_general": "The crystal is relaxed with density functional theory in a plane-wave PAW code, using HSEsol, a hybrid of PBEsol with a quarter of exact exchange at short range, with spin. DFT starts from a learned potential's guess (PET-MAD or PET-OMat) where that lies near the starting structure, and from the starting structure too where the guess goes far. A few collinear magnetic orders are tried wherever a moment survives, and the relaxation keeps the starting symmetry unless such an order lowers it. All this is at 0 K, for perfectly ordered crystals, without zero-point energy, spin–orbit coupling, a Hubbard U or long-range dispersion forces. Here r²SCAN relaxes each crystal first and searches its magnetic orders. HSEsol then relaxes it again on a coarser k-mesh, and its energy is corrected to the usual mesh by the change that r²SCAN shows between the two. In HSE06, where we tested it, that leaves an error of about 2 meV per atom in an insulator, and up to 20 in a metal. Where both functionals give a crystal no moments and a gap of over 0.15 eV, and r²SCAN shows that the coarser mesh displaces its structure, that is corrected in the same way.", "caveats": ["HSEsol keeps HSE06's screening length, which HSE06's authors chose partly by its agreement with 13 solids' measured band gaps, and this crystal may have been among them."]}, "values": {"volume_Å3_per_atom": 15.72, "density_g_per_cm3": 4.42, "formation_energy_eV_per_atom": -0.206, "band_gap_eV": 1.48, "least_direct_gap_eV": 1.54, "magnetic_order": "none"}, "structure": {"cell": {"a": 5.75, "b": 4.764, "c": 7.462, "beta": 112.61}, "sites": [["Cu", "4e", 0.1457, 0.0381, 0.4184], ["P", "4e", 0.2476, 0.7227, 0.6986], ["P", "4e", 0.407, 0.1141, 0.081]], "relaxed_in": "HSEsol", "starting_structure": "a measured one from the Crystallography Open Database", "before_relaxation": {"space_group": "P2_1/c", "cell": {"a": 5.802, "b": 4.807, "c": 7.525, "beta": 112.68}, "sites": [["Cu", "4e", 0.1435, 0.0395, 0.4158], ["P", "4e", 0.2493, 0.7212, 0.6989], ["P", "4e", 0.4066, 0.1147, 0.0805]]}}, "measured": ["Measured at an unlisted temperature: a = 5.802 Å, b = 4.807 Å, c = 7.525 Å and β = 112.68° (Acta Chemica Scandinavica 19, 229, 1965; COD 1541349). The relaxed volume is 2.6% smaller. In the measured cell, the relaxed fractional coordinates put every atom within 0.02 Å of its measured place."], "notes_on_the_results": {"notes": ["Relaxed CuP₂: space group P2_1/c, 12 atoms in the primitive cell, 15.72 Å³ per atom, 4.42 g/cm³", "Neighbours: Cu has 4 P at 2.25 to 2.46 Å and 1 Cu at 2.45 Å [CuP₄, with angles of 96 to 119°; 1 more P at 3.27 Å]. P1 has 2 P at 2.18 and 2.19 Å and 3 Cu (1 at 2.31, 1 at 2.38 and 1 at 2.46 Å). P2 has 3 P (1 at 2.18 and 2 at 2.19 Å) and 1 Cu at 2.25 Å.", "Formation energy: −0.206 eV per atom, from fcc Cu (space group Fm-3m) and black P (space group Cmce; measured enthalpies start from red P or else from white P, which lies higher).", "Magnetism: no moments.", "r²SCAN had relaxed the crystal to 15.98 Å³ per atom.", "Band gap (HSEsol): 1.48 eV, indirect, from a point near k = (0, 0.33, 0) to a point near k = (0.07, 0, 0.19). The least direct gap is 1.54 eV, at a point near k = (0.01, 0, 0.18). On this structure r²SCAN's gap is 1.01 eV, and its least direct gap is 1.04 eV. Here k is in the reciprocal axes of the conventional cell."]}, "run_times": {"this_calculation": ["r²SCAN single point, 4 runs (12 atoms): from 5 s (30 k-points) to 15 s (240 k-points) on 4 vCPUs, summing to 45 s.", "r²SCAN relaxation (12 atoms, 48 k-points, 6 steps): 10 s on 4 vCPUs (Intel Xeon).", "HSEsol relaxation (12 atoms, 30 k-points, 6 steps): 2.0 min on 16 vCPUs (AMD EPYC).", "r²SCAN single point with band energies (12 atoms, 48 k-points, bands at 122 k-points): 7 s on 16 vCPUs (AMD EPYC).", "r²SCAN single point with band energies, 3 runs (12 atoms, 48 k-points): from 7 s (bands at 11 k-points) to 10 s (bands at 58 k-points) on 4 vCPUs (AMD EPYC), summing to 25 s.", "HSEsol single point with band energies (12 atoms, 80 k-points, bands at 7 k-points): 2.8 min on 16 vCPUs (Intel Xeon).", "Together these used 83 vCPU-minutes."]}}